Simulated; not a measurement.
{"formula": "WRuB", "space_group": "C2/m", "property": "plasma frequency and Fermi velocity", "method": {"name": "r²SCAN", "program": "The DFT code and BoltzTraP2 26.3.1", "known_error": "In our tests on 28 metals, its plasma frequencies missed the measured ones by 13% in the median and were mostly too high, most of all in the magnets Fe and FeSn, at 1.7 and 2.6 times the measured."}, "notes": ["BoltzTraP2 interpolated the bands from 861 irreducible k-points. The sums over the Fermi surface are at 300 K, without spin–orbit coupling. The plasma frequency is Drude's, unscreened. All electrons are taken to have one mean free path λ, which isn't calculated. Correlations that make electrons heavier are left out."], "structure": {"cell": {"a": 10.699, "b": 2.907, "c": 4.547, "beta": 101.23}, "sites": [["W", "4i", 0.1452, 0, 0.3232], ["Ru", "4i", 0.424, 0, 0.2186], ["B", "4i", 0.2328, 0, 0.8848]], "relaxed_in": "r²SCAN", "starting_structure": "a calculated one from the Alexandria database"}, "values": {"plasma_frequency_eV": 4.84, "rms_fermi_velocity_1e5_m_per_s": 4.66, "resistivity_times_mean_free_path_1e-16_ohm_m2": 10.3, "lowest_plasma_frequency_eV": 4.39, "highest_plasma_frequency_eV": 5.17, "resistivity_times_mean_free_path_along_best_axis_1e-16_ohm_m2": 8.51, "resistivity_times_mean_free_path_along_worst_axis_1e-16_ohm_m2": 12.7}, "ground_state": {"method": "r²SCAN", "program": "dft", "energy_above_hull_meV_per_atom": 32, "magnetic_order": "none"}, "notes_on_the_results": {"notes": ["The plasma frequency is 5.17 eV along b, 4.94 at 30° from the normal to the ab plane and 4.39 at 9° from [10−1], with a root mean square of 4.84. On their own k-mesh, these sums have 0.48 states per eV and atom at the Fermi level.", "The resistivity times λ is 8.51 × 10⁻¹⁶ Ω m² along b, 10.6 at 25° from [101] and 12.7 at 19° from [10−1], with a harmonic mean of 10.3."]}, "run_times": {"this_property": ["r²SCAN single point with band energies (6 atoms, 756 k-points, bands at 295 k-points): 23 s on 4 vCPUs (Intel Xeon).", "r²SCAN single point with band energies, 2 runs (6 atoms, 756 k-points): 12 s (bands at 320 k-points) and 18 s (bands at 861 k-points) on 16 vCPUs (Intel Xeon).", "BoltzTraP2, band interpolation and Boltzmann transport, 2 runs (6 atoms, 5 bands): 9 s (861 irreducible k-points) and 10 s (295 irreducible k-points) on 4 vCPUs (AMD EPYC).", "Together these used 11 vCPU-minutes."]}}